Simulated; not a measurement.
{"material": "TiCr2", "structure_type": "space group Fd-3m", "space_group": "Fd-3m (227)", "method": "Plane-wave PAW DFT, on a perfect, fully ordered crystal. r²SCAN, PBEsol and RPBE each relaxed it at 0 K within its space group, and searched its primitive cell for a lower electronic or magnetic state. Each keeps its own lattice. The main method is r²SCAN, whose lattice and moments any further method takes, with no such search. Spin–orbit coupling is left out unless it's named. Each film or square line is a flawless single crystal at 295 K, with the bulk's bands, and with walls that are assumed to scatter every electron diffusely. Grain boundaries, liners, surface states and confinement are left out, so the narrowest widths only show that model's limit. It's solved in the relaxation-time approximation, in which each state takes the transport time of the nearest patch of the Fermi surface in the bulk's full Boltzmann solution for scattering by phonons. A mean is over 192 evenly spread orientations, as for long grains in series.", "lab_check": "This model passed its lab check on elemental metals' films. With diffuse faces the main method differed from 16 measured rises in resistivity of thin single-crystal films, of 6 elemental metals and nearly all from one laboratory, by 39% on average (12 too low), where our limit for passing is 50%, and gave about half of the one magnet's. It differed from 12 less certain values by a factor of 1.5 on average. An earlier study of this model missed a stricter limit on more films. Lines are unchecked. No compound has a firm check.", "conventional_cell_by_method": {"r²SCAN": {"a_A": 6.8222}, "PBEsol": {"a_A": 6.7785}, "RPBE": {"a_A": 6.9099}}, "primitive_cell_in_r²SCAN": {"vectors_A": [[0.0, 3.4111, 3.4111], [3.4111, 0.0, 3.4111], [3.4111, 3.4111, 0.0]], "fractional_sites": [["Ti", 0.75, 0.75, 0.75], ["Ti", 0.5, 0.5, 0.5], ["Cr", 0.125, 0.125, 0.125], ["Cr", 0.125, 0.125, 0.625], ["Cr", 0.125, 0.625, 0.125], ["Cr", 0.625, 0.125, 0.125]]}, "largest_difference_from_a_fuller_solution_on_the_Cartesian_axes_at_5_to_20_nm_percent": {"r²SCAN": 0.4, "PBEsol": 0.3, "RPBE": 0.3}, "widths_nm": [2, 3, 4, 5, 7, 10, 15, 20, 30, 50], "mean_resistivity_uohm_cm": {"r²SCAN": {"bulk": 14.0, "film": [43.2, 34.5, 29.9, 27.0, 23.5, 20.7, 18.4, 17.3, 16.1, 15.2], "line": [79.2, 58.0, 47.2, 40.6, 33.0, 27.3, 22.7, 20.5, 18.2, 16.4]}, "PBEsol": {"bulk": 14.6, "film": [41.6, 33.6, 29.2, 26.5, 23.2, 20.7, 18.6, 17.6, 16.5, 15.7], "line": [74.1, 54.7, 44.8, 38.8, 31.9, 26.6, 22.5, 20.4, 18.4, 16.8]}, "RPBE": {"bulk": 16.1, "film": [46.0, 37.1, 32.3, 29.3, 25.7, 22.8, 20.5, 19.4, 18.2, 17.3], "line": [82.0, 60.5, 49.6, 43.0, 35.3, 29.4, 24.9, 22.6, 20.3, 18.5]}}, "least_and_most_of_the_orientations_tried_in_r²SCAN_uohm_cm": {"film": {"5 nm": [25.9, 27.7], "10 nm": [20.2, 21.1], "20 nm": [17.0, 17.5]}, "line": {"5 nm": [38.5, 41.3], "10 nm": [26.5, 27.6], "20 nm": [20.2, 20.8]}}, "by_top_face_in_r²SCAN_uohm_cm": {"(001), with the current along [110]": {"film": {"5 nm": 26.4, "10 nm": 20.7, "20 nm": 17.4}, "line": {"5 nm": 38.5, "10 nm": 26.5, "20 nm": 20.2}}, "(001), with the current at right angles to [110]": {"film": {"5 nm": 26.4, "10 nm": 20.7, "20 nm": 17.4}, "line": {"5 nm": 38.5, "10 nm": 26.5, "20 nm": 20.2}}, "(110), with the current along [1-10]": {"film": {"5 nm": 26.1, "10 nm": 20.2, "20 nm": 17.0}, "line": {"5 nm": 38.6, "10 nm": 26.5, "20 nm": 20.2}}, "(110), with the current at right angles to [1-10]": {"film": {"5 nm": 27.6, "10 nm": 21.1, "20 nm": 17.5}, "line": {"5 nm": 40.5, "10 nm": 27.6, "20 nm": 20.8}}, "(111), with the current along [10-1]": {"film": {"5 nm": 26.0, "10 nm": 20.2, "20 nm": 17.1}, "line": {"5 nm": 38.8, "10 nm": 26.7, "20 nm": 20.3}}, "(111), with the current at right angles to [10-1]": {"film": {"5 nm": 26.0, "10 nm": 20.2, "20 nm": 17.1}, "line": {"5 nm": 41.0, "10 nm": 27.3, "20 nm": 20.4}}}, "mean_resistivity_of_a_10_nm_line": {"range_across_methods_as_percent_of_their_mean": 10.0, "over_copper's_in_the_same_functional": {"r²SCAN": 3.36, "PBEsol": 3.32, "RPBE": 3.39}}, "mean_resistivity_of_a_5_nm_line": {"range_across_methods_as_percent_of_their_mean": 10.0, "over_copper's_in_the_same_functional": {"r²SCAN": 2.8, "PBEsol": 2.7, "RPBE": 2.78}}, "run_times": ["r²SCAN relaxation of the crystal, with a search for lower electronic states, in the DFT code (6 atoms): 161 s on 32 vCPUs (Intel Xeon).", "PBEsol relaxation of the crystal, with a search for lower electronic states, in the DFT code (6 atoms): 26 s on 32 vCPUs (AMD EPYC).", "RPBE relaxation of the crystal, with a search for lower electronic states, in the DFT code (6 atoms): 39 s on 32 vCPUs (AMD EPYC 9755).", "r²SCAN phonons and phonon-limited resistivity, in the DFT code (6 atoms): 72 s on one H100.", "PBEsol phonons and phonon-limited resistivity, in the DFT code (6 atoms): 44 s on one H100.", "RPBE phonons and phonon-limited resistivity, in the DFT code (6 atoms): 47 s on one H100."]}